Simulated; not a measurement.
{"formula": "HfSi", "space_group": "Pnma", "property": "relaxed structure and ground state", "method": {"name": "rVV10", "program": "VASP 6.6.1", "in_general": "The crystal is relaxed with density functional theory in VASP, a plane-wave PAW code, using rVV10, a nonlocal van der Waals functional, with spin. DFT starts from a learned potential's guess (PET-MAD or PET-OMat) where that lies near the starting structure, and from the starting structure too where the guess goes far. A few collinear magnetic orders are tried wherever a moment survives, and the relaxation keeps the starting symmetry unless such an order lowers it. All this is at 0 K, for perfectly ordered crystals, without zero-point energy, spin–orbit coupling or a Hubbard U. VASP gives the energies, forces and stresses, and our own optimiser moves the atoms and the cell, with the stress corrected for the finite cutoff."}, "structure": {"cell": {"a": 6.928, "b": 3.798, "c": 5.267}, "sites": [["Hf", "4c", 0.1755, 0.25, 0.1259], ["Si", "4c", 0.0434, 0.25, 0.6404]], "relaxed_in": "rVV10", "starting_structure": "a measured one from the Crystallography Open Database", "before_relaxation": {"space_group": "Pnma", "cell": {"a": 6.889, "b": 3.772, "c": 5.223}, "sites": [["Hf", "4c", 0.178, 0.25, 0.124], ["Si", "4c", 0.04, 0.25, 0.63]]}}, "values": {"volume_Å3_per_atom": 17.32, "density_g_per_cm3": 9.9, "formation_energy_eV_per_atom": -0.692, "band_gap_eV": 0.0, "magnetic_order": "none"}, "measured": ["Measured at an unlisted temperature: a = 6.889 Å, b = 3.772 Å and c = 5.223 Å (Russian Metallurgy, page 128, 1969; COD 1538648). The relaxed volume is 2.1% larger. In the measured cell, the relaxed fractional coordinates put every atom within 0.06 Å of its measured place."], "notes_on_the_results": {"notes": ["Relaxed HfSi: space group Pnma, 8 atoms in the primitive cell, 17.32 Å³ per atom, 9.90 g/cm³", "Neighbours: Hf has 7 Si (5 at 2.72, 1 at 2.86 and 1 at 2.91 Å) and 6 Hf (2 at 3.36 and 4 at 3.41 Å). Si has 2 Si at 2.48 Å and 7 Hf (5 at 2.72, 1 at 2.86 and 1 at 2.91 Å).", "Formation energy: −0.692 eV per atom, from hcp Hf (space group P6_3/mmc) and Si (space group Fd-3m).", "Magnetism: no moments. No lower state came from starting with parallel spins.", "Band gap (rVV10): none, as the valence and conduction bands overlap, by at least 0.55 eV. The density of states at the Fermi level, averaged over about 0.1 eV, is 0.21 per eV per atom."]}, "run_times": {"this_calculation": ["VASP, rVV10 single point, 4 runs (8 atoms): from 26 s (168 k-points, light settings) to 68 s (336 k-points) on 16 vCPUs (AMD EPYC), summing to 3.0 min.", "The learned potential PET-OMat, finite-difference Hessian to precondition DFT's relaxation, 2 runs (8 atoms): 8 s each on 4 vCPUs (Intel Xeon).", "VASP, rVV10 relaxation, 2 runs (8 atoms): 2.2 min (144 k-points, 4 steps) and 3.5 min (336 k-points, 3 steps) on 16 vCPUs (AMD EPYC).", "VASP, rVV10 single point with band energies (8 atoms, 320 k-points, bands at 723 k-points): 5.2 min on 16 vCPUs (AMD EPYC).", "Together these used 3.7 vCPU-hours."]}}